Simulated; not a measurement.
{"formula": "K3Zn2F7", "space_group": "I4/mmm", "property": "phonon spectrum", "method": {"name": "harmonic phonons by finite displacements in r²SCAN", "program": "The DFT code for the forces and phonopy 4.13 for the interpolation, with our own scripts for the force constants and sums", "known_error": "In our tests of r²SCAN on insulators without moments, the highest optical frequency at Γ, without any longitudinal shift, was typically 1.3% from the measured one (91 crystals) and the entropy at 298 K 1.2% (62), with nine in ten within about 6 and 4%, but one soft polar mode was 30% too low."}, "notes": ["The force constants are from frozen waves at 10 distinct wavevectors, on a superlattice that is at least 11 Å across.", "The LO–TO splitting is from Born charges and ε∞ found by perturbation theory with r²SCAN.", "The optical frequencies at Γ are without the shift of the longitudinal modes.", "The sums over the modes are given whether or not the crystal survives to each temperature, and leave out anharmonicity and thermal expansion.", "An instability between the calculated wavevectors could be missed, as could a weak one to a uniform strain.", "The Debye temperature is that of a Debye spectrum with the same mean frequency, and can lie far from the usual one, which rests on the sound waves.", "The dispersion's lines are in the reciprocal axes of the conventional cell, and run from Γ up to the wave that doubles the primitive cell. At ζ = 0 the longitudinal modes have their shift for that direction.", "Wavevectors q are in the reciprocal axes of the conventional cell.", "The remaining notes are on the crystal's structure and ground state.", "The gap of a halide in r²SCAN is typically 25 to 35% too narrow, by our tests."], "values": {"has_imaginary_modes": false, "highest_frequency_cm-1": 524, "optical_frequencies_at_gamma_cm-1": [65, 65, 104, 104, 125, 125, 127, 127, 143, 150, 150, 151, 155, 155, 163, 173, 173, 174, 178, 179, 190, 190, 195, 195, 233, 292, 372, 402, 423, 423, 426, 426, 438], "highest_longitudinal_frequency_at_gamma_cm-1": 484, "frequencies_at_zone_boundary_cm-1": {"q = (0, 0, 1)": [29, 29, 52, 52, 72, 98, 110, 110, 121, 121, 129, 129, 148, 148, 151, 156, 156, 173, 173, 174, 177, 179, 190, 190, 195, 195, 200, 289, 291, 387, 423, 423, 426, 426, 430, 469], "q = (1/2, 1/2, 0)": [74, 80, 87, 88, 105, 110, 115, 121, 121, 125, 130, 134, 138, 142, 147, 162, 164, 173, 195, 214, 218, 239, 242, 251, 253, 256, 265, 266, 267, 281, 294, 294, 334, 379, 507, 524], "q = (1/2, 0, 1/2)": [84, 92, 96, 100, 100, 107, 109, 110, 116, 130, 131, 134, 159, 160, 161, 164, 170, 171, 185, 188, 188, 188, 195, 207, 228, 239, 256, 281, 288, 306, 340, 383, 419, 421, 464, 487]}, "dispersion_cm-1": {"(ζ, 0, 0)": {"ζ = 0": [0, 0, 0, 65, 65, 104, 104, 125, 125, 127, 143, 143, 150, 151, 152, 155, 155, 163, 173, 174, 174, 178, 179, 190, 190, 195, 233, 289, 292, 372, 402, 423, 423, 425, 438, 484], "ζ = 1/2": [84, 92, 94, 100, 100, 109, 110, 112, 112, 130, 131, 134, 156, 161, 163, 164, 169, 173, 185, 188, 188, 188, 197, 204, 229, 238, 258, 275, 296, 302, 341, 383, 419, 421, 464, 487], "ζ = 1": [29, 29, 52, 52, 72, 98, 110, 110, 121, 121, 129, 129, 148, 148, 151, 156, 156, 173, 173, 174, 177, 179, 190, 190, 195, 195, 200, 289, 291, 387, 423, 423, 426, 426, 430, 469]}, "(ζ, ζ, 0)": {"ζ = 0": [0, 0, 0, 65, 65, 104, 104, 125, 125, 127, 143, 143, 150, 151, 152, 155, 155, 163, 173, 174, 174, 178, 179, 190, 190, 195, 233, 289, 292, 372, 402, 423, 423, 425, 438, 484], "ζ = 1/4": [70, 81, 93, 103, 108, 112, 117, 121, 122, 122, 130, 136, 139, 142, 144, 145, 166, 173, 192, 195, 196, 199, 212, 214, 217, 231, 253, 267, 289, 314, 360, 370, 372, 383, 500, 510], "ζ = 1/2": [74, 80, 87, 88, 105, 110, 115, 121, 121, 125, 130, 134, 138, 142, 147, 162, 164, 173, 195, 214, 218, 239, 242, 251, 253, 256, 265, 266, 267, 281, 294, 294, 334, 379, 507, 524]}, "(0, 0, ζ)": {"ζ = 0": [0, 0, 0, 65, 65, 104, 104, 125, 125, 127, 127, 143, 150, 150, 155, 155, 155, 173, 173, 174, 177, 178, 179, 190, 190, 195, 195, 288, 292, 402, 415, 423, 423, 425, 425, 473], "ζ = 1/2": [18, 18, 42, 59, 59, 107, 107, 123, 123, 123, 128, 128, 148, 148, 155, 155, 155, 173, 173, 173, 174, 179, 190, 190, 193, 195, 195, 288, 292, 393, 423, 423, 424, 425, 425, 471], "ζ = 1": [29, 29, 52, 52, 72, 98, 110, 110, 121, 121, 129, 129, 148, 148, 151, 156, 156, 173, 173, 174, 177, 179, 190, 190, 195, 195, 200, 289, 291, 387, 423, 423, 426, 426, 430, 469]}}, "density_of_states": {"bin_width_cm-1": 40, "percent_of_modes": [0, 3, 18, 23, 16, 11, 6, 5, 4, 5, 3, 1, 4, 0]}, "mean_frequency_cm-1": 208, "mean_frequency_by_element_cm-1": {"K": 131, "Zn": 201, "F": 243}, "debye_temperature_of_the_mean_frequency_K": 399, "widest_gap_cm-1": 0, "zero_point_energy_meV_per_atom": 38.7, "vibrational_free_energy_meV_per_atom": {"50 K": 38, "100 K": 35, "200 K": 20, "298 K": -6, "600 K": -127, "1000 K": -346}, "vibrational_entropy_J_per_K_mol_atoms": {"50 K": 2.3, "100 K": 8.9, "200 K": 20.9, "298 K": 29.5, "600 K": 46.0, "1000 K": 58.6}, "isochoric_heat_capacity_J_per_K_mol_atoms": {"50 K": 5.6, "100 K": 13.7, "200 K": 20.4, "298 K": 22.6, "600 K": 24.3, "1000 K": 24.7}, "isochoric_specific_heat_at_298_K_J_per_g_K": 0.711, "mean_on_site_force_constant_N_per_m": {"K": 44, "Zn": 188, "F": 82}, "rms_displacement_along_one_axis_at_298_K_Å": {"K": 0.121, "Zn": 0.083, "F": 0.126}, "rms_displacement_along_one_axis_at_0_K_Å": {"K": 0.06, "Zn": 0.041, "F": 0.069}, "rms_displacement_by_axis_at_298_K_Å": {"K": {"c": 0.109, "perpendicular to c": 0.126}, "Zn": {"c": 0.087, "perpendicular to c": 0.08}, "F": {"c": 0.122, "perpendicular to c": 0.128}}}, "structure": {"cell": {"a": 4.05, "c": 21.085}, "sites": [["K", "2a", 0, 0, 0], ["K", "4e", 0, 0, 0.1844], ["Zn", "4e", 0, 0, 0.4035], ["F", "2b", 0, 0, 0.5], ["F", "4e", 0, 0, 0.3083], ["F", "8g", 0, 0.5, 0.0949]], "relaxed_in": "r²SCAN", "starting_structure": "a measured one from the Crystallography Open Database"}, "ground_state": {"method": "r²SCAN", "program": "dft", "energy_above_hull_meV_per_atom": 0, "magnetic_order": "none"}, "notes_on_the_results": {"notes": ["The zone's boundary is listed only where a wave doubles the cell. The softest mode there has 38% of its kinetic energy on Zn, 35% on F and 27% on K, and moves the atoms mostly perpendicular to c.", "The spectrum has no gap wider than 6 cm⁻¹."]}, "run_times": {"this_property": ["r²SCAN single point, 13 runs (12 atoms, 128 k-points): 11 to 24 s each on 4 vCPUs, summing to 4.3 min.", "r²SCAN single point, 63 runs: from 10 s (24 atoms, 64 k-points) to 40 s (48 atoms, 32 k-points) on 16 vCPUs (AMD EPYC), summing to 26 min.", "r²SCAN DFPT permittivity and Born charges with their ground state (12 atoms, 64 k-points, further k-points of its own for the field's response): 8 s on 16 vCPUs (AMD EPYC).", "phonopy, phonon spectrum and thermal properties from given force constants (12 atoms): 8 s on 4 vCPUs (Intel Xeon).", "phonopy, phonon density of states from given force constants (12 atoms): 4 s on 4 vCPUs (Intel Xeon).", "phonopy, phonon dispersion from given force constants (12 atoms): 1 s on 4 vCPUs (Intel Xeon).", "Together these used 7.1 vCPU-hours."]}}